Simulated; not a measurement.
{"material": "Os(0001) on N-ended Ta₂N(11−21) (ε-Fe₂N structure)", "family": "metal films on conducting carbides and nitrides", "design": {"metal": "Os(0001)", "substrate": "Ta2N(11-21):N"}, "interface": "Os(0001) on N-ended Ta₂N(11−21) (ε-Fe₂N structure)", "metal_structure": "hcp", "model": "A clean film on a clean face, at 0 K. It is strained to a common cell with at least six of its atoms to a layer, and never to a smaller one or a multiple of that, even where the two lattices match, so it usually meets the face at many different sites. The work of adhesion is the work to part them, or twice the metal's surface energy if that is less. The contact angle follows from it by the Young–Dupré equation.", "method": "r²SCAN+rVV10 with PAW at 450 eV, in the DFT code. The learned potential PET-MAD searched for the face's reconstruction and the film's placing, and DFT relaxed the lowest that it found, with the ceramic's lower half held and the film's outer layers rigid. There is no dipole correction. Each material's crystal and surface energy, and an insulator's band edges, were calculated once beforehand, and aren't among this design's timed runs.", "check_against_measurements": {"summary": "The work of adhesion was compared with published wetting, mostly read at second hand (Samsonov 1980, Xiao 1996, Nicholas 1998, Frage 2002, and others). Nearly all is of liquid drops, whose works were divided by 0.78, the median ratio of the liquids' measured tensions to the calculated surface energies. Only six pairs on these crystals were scored, too few for a verdict. Changes between Ag, Cu, Co and Ni on TiN were 0.89 J/m² off, against 1.68 for predicting none. The one change of substrate was 2.7 J/m² off, against a single doubtful angle for Co on ZrN, so the least change is supported only for a change of metal. On TiN and TiC, Ag, Cu, Co and Sn came out 0.5 to 1.2 J/m² too high. Pairs that reacted in the laboratory or were disputed were left out, though some are allowed here, such as Co on TiC. The angle was not scored, and the height is unchecked. Those six are all on the rock salt structure. Two that were found later, Cu on Mo₂C and Ag on Ti₂SnC, were missed by 0.1 and 0.2 J/m². The second was calculated to wet fully, so its value is just twice silver's surface energy. The other structures are unchecked, as are films of Sb, Bi and compounds.", "properties": {"work of adhesion": {"bar": "missed, with an error in a change of 1.30 J/m² where at most 0.45 was allowed, on 4 independent changes where 8 were needed", "least_change_taken_as_resolved": "1.5 J/m²"}}}, "warnings": ["This face's ending names its highest atoms, or an ionic crystal's highest cation, which needn't make up its whole outer plane."], "work_of_adhesion_J_per_m2": 3.47, "work_to_part_J_per_m2": 3.47, "work_to_part_before_sides_relax_J_per_m2": 4.28, "work_to_part_by_PET_MAD_J_per_m2": 2.89, "given_back_as_sides_relax_J_per_m2": {"film": 0.21, "ceramic": 0.6}, "contact_angle_degrees": 93, "metal_surface_energy_J_per_m2": 3.64, "ceramic_surface_energy_mean_of_both_faces_J_per_m2": 2.89, "first_layer_above_highest_ceramic_atom_angstrom": 1.62, "first_layer_to_nearest_ceramic_atom": {"Os–Ta": {"least_angstrom": 2.7, "mean_angstrom": 2.84, "film_atoms": 8, "film_atoms_near_the_least": 7, "near_means_within_angstrom": 0.35}, "Os–N": {"least_angstrom": 2.06, "mean_angstrom": 2.46, "film_atoms": 8, "film_atoms_near_the_least": 4, "near_means_within_angstrom": 0.35}}, "in_the_top_angstrom_of_a_cell_of_the_bare_face": "4 N and 3 Ta", "area_angstrom2": 51.1, "film_principal_strains": [0.0226, -0.0333], "angle_as_laid_between_film_shortest_in_plane_bond_and_face_shortest_repeat_degrees": 19.3, "k_mesh": [4, 4, 1], "crystals": ["Ta₂N is indexed in P-31m, with a = 5.279 Å, c = 4.921 Å, as DFT relaxed it. It started from the Materials Project's entry mp-1079438, which PET-MAD relaxed first."], "structure_relaxed_by_PET_MAD": {"cell_angstrom": [[7.217, 0.0, 0.0], [1.424, 7.075, 0.0], [0.0, 0.0, 27.326]], "elements": ["Ta", "Ta", "Ta", "N", "Ta", "Ta", "Ta", "N", "N", "Ta", "Ta", "Ta", "N", "Ta", "Ta", "Ta", "N", "N", "Ta", "Ta", "Ta", "N", "Ta", "Ta", "Ta", "N", "N", "Ta", "Ta", "Ta", "N", "Ta", "Ta", "Ta", "N", "N", "Os", "Os", "Os", "Os", "Os", "Os", "Os", "Os", "Os", "Os", "Os", "Os", "Os", "Os", "Os", "Os", "Os", "Os", "Os", "Os", "Os", "Os", "Os", "Os", "Os", "Os", "Os", "Os", "Os", "Os", "Os", "Os"], "positions_angstrom": [[5.106, 4.09, 5.674], [3.019, 6.564, 5.656], [6.937, 1.785, 5.663], [1.862, 1.575, 5.519], [2.045, 3.654, 5.948], [3.994, 1.327, 5.938], [7.42, 6.055, 5.875], [7.181, 3.943, 5.5], [3.555, 4.91, 6.831], [1.729, 1.43, 7.822], [7.042, 3.779, 7.852], [5.095, 6.152, 7.803], [7.208, 5.921, 7.96], [5.968, 0.986, 8.215], [2.098, 5.686, 8.199], [4.06, 3.332, 8.212], [3.608, 6.893, 9.187], [7.47, 2.177, 9.187], [7.056, 5.764, 10.166], [3.654, 1.098, 10.201], [1.72, 3.383, 10.193], [3.843, 3.182, 10.419], [4.111, 5.276, 10.47], [5.976, 2.872, 10.593], [0.667, 0.528, 10.494], [7.559, 4.13, 13.71], [5.635, 6.592, 11.515], [3.68, 3.055, 12.65], [1.71, 5.336, 12.725], [5.725, 0.597, 12.556], [0.588, 0.364, 12.625], [0.87, 2.434, 12.775], [2.659, 0.126, 12.901], [5.859, 4.902, 12.888], [4.199, 1.36, 13.682], [3.756, 5.141, 12.534], [7.267, 5.519, 15.21], [9.394, 7.245, 15.349], [8.982, 9.929, 15.399], [11.915, 6.333, 15.391], [11.518, 9.006, 15.149], [9.788, 4.614, 15.389], [14.085, 8.188, 15.34], [13.678, 10.798, 15.371], [8.221, 4.316, 17.482], [10.362, 6.068, 17.478], [10.011, 8.717, 17.467], [12.921, 5.171, 17.504], [12.521, 7.835, 17.471], [12.154, 10.458, 17.513], [7.833, 6.946, 17.474], [14.682, 9.592, 17.494], [7.236, 5.481, 19.67], [9.396, 7.25, 19.67], [9.028, 9.903, 19.67], [11.924, 6.366, 19.67], [11.556, 9.018, 19.67], [9.764, 4.597, 19.67], [14.085, 8.134, 19.67], [13.717, 10.787, 19.67], [8.201, 4.302, 21.826], [10.362, 6.071, 21.826], [9.994, 8.724, 21.826], [12.89, 5.186, 21.826], [12.522, 7.839, 21.826], [12.154, 10.492, 21.826], [7.833, 6.955, 21.826], [14.682, 9.608, 21.826]]}, "structure_relaxed_by_DFT": {"cell_angstrom": [[7.217, 0.0, 0.0], [1.424, 7.075, 0.0], [0.0, 0.0, 27.326]], "elements": ["Ta", "Ta", "Ta", "N", "Ta", "Ta", "Ta", "N", "N", "Ta", "Ta", "Ta", "N", "Ta", "Ta", "Ta", "N", "N", "Ta", "Ta", "Ta", "N", "Ta", "Ta", "Ta", "N", "N", "Ta", "Ta", "Ta", "N", "Ta", "Ta", "Ta", "N", "N", "Os", "Os", "Os", "Os", "Os", "Os", "Os", "Os", "Os", "Os", "Os", "Os", "Os", "Os", "Os", "Os", "Os", "Os", "Os", "Os", "Os", "Os", "Os", "Os", "Os", "Os", "Os", "Os", "Os", "Os", "Os", "Os"], "positions_angstrom": [[5.106, 4.09, 5.674], [3.019, 6.564, 5.656], [6.937, 1.785, 5.663], [1.862, 1.575, 5.519], [2.045, 3.654, 5.948], [3.994, 1.327, 5.938], [7.42, 6.055, 5.875], [7.181, 3.943, 5.5], [3.555, 4.91, 6.831], [1.729, 1.43, 7.822], [7.042, 3.779, 7.852], [5.095, 6.152, 7.803], [7.208, 5.921, 7.96], [5.968, 0.986, 8.215], [2.098, 5.686, 8.199], [4.06, 3.332, 8.212], [3.608, 6.893, 9.187], [7.47, 2.177, 9.187], [7.037, 5.766, 10.141], [3.658, 1.101, 10.204], [1.732, 3.398, 10.159], [3.839, 3.2, 10.438], [4.11, 5.299, 10.487], [5.975, 2.916, 10.564], [0.666, 0.529, 10.506], [7.53, 4.134, 13.693], [5.63, 6.597, 11.509], [3.69, 3.078, 12.658], [1.715, 5.361, 12.761], [5.699, 0.625, 12.515], [0.594, 0.376, 12.646], [0.86, 2.445, 12.754], [2.664, 0.155, 12.893], [5.844, 4.917, 12.883], [4.238, 1.393, 13.681], [3.747, 5.172, 12.523], [7.277, 5.5, 15.207], [9.398, 7.212, 15.307], [8.993, 9.91, 15.374], [11.942, 6.316, 15.378], [11.525, 8.969, 15.156], [9.789, 4.558, 15.361], [14.081, 8.148, 15.339], [13.674, 10.776, 15.356], [8.222, 4.268, 17.484], [10.37, 6.035, 17.429], [10.014, 8.677, 17.458], [12.926, 5.144, 17.494], [12.541, 7.802, 17.485], [12.159, 10.432, 17.499], [7.854, 6.914, 17.468], [14.695, 9.557, 17.484], [7.244, 5.448, 19.616], [9.405, 7.217, 19.616], [9.037, 9.87, 19.616], [11.933, 6.333, 19.616], [11.565, 8.986, 19.616], [9.773, 4.564, 19.616], [14.093, 8.102, 19.616], [13.725, 10.754, 19.616], [8.21, 4.269, 21.772], [10.37, 6.038, 21.772], [10.002, 8.691, 21.772], [12.898, 5.154, 21.772], [12.53, 7.807, 21.772], [12.162, 10.46, 21.772], [7.842, 6.922, 21.772], [14.691, 9.575, 21.772]]}, "run_times": ["search of a film's placings with PET-MAD (68 atoms): 79 s on 16 vCPUs (AMD EPYC).", "r²SCAN+rVV10 relaxation of a slab, 5 runs (32 to 68 atoms): 65 to 523 s each on 16 vCPUs (AMD EPYC, Intel Xeon)."]}